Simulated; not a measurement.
{"formula": "Ag4Hg3Sn2Se9", "space_group": "P1", "property": "Seebeck coefficient against doping and temperature", "of": {"carriers": "electrons"}, "method": {"name": "Boltzmann equation at a constant relaxation time, on r²SCAN's bands with spin–orbit coupling and without rVV10", "program": "The DFT code and BoltzTraP2 26.3.1", "known_error": "In our tests on 18 doped crystals with gaps under 1 eV in r²SCAN, it missed 76 measured coefficients by 24 μV/K in the median, and nine in ten by under 100. Our checks add no k-points between the lines that a note describes, so a value can occasionally be off by several times what they show, above all where many bands cross near an edge, as in a supercell."}, "notes": ["The undoped values hang on the gap, and the coefficient above all on the assumption that electrons and holes have the same relaxation time. At 300 K they hold only for a perfect crystal, since a real one's defects can outnumber so few carriers.", "Each mass is that of one parabolic band with as many electrons and the same conductivity or Seebeck coefficient. Those are of the electrons alone, and count the undoped crystal's own among them.", "The values without an axis are for grains of all orientations side by side. In so low a symmetry the axes are the conductivity's principal ones, which are found anew at each doping and temperature.", "While one sign of carrier conducts, the coefficient depends on how the relaxation time changes with energy, and not on its length. The second set of values has scattering in proportion to the density of states, which in doped crystals missed measurements by more, nearly always falling short, and sometimes had the wrong sign.", "The highest power factor is sought among the dopings of 10¹⁷ to 10²¹ per cm³ that give the coefficient the carriers' own sign, and leave the Fermi level within 0.5 eV of the gap.", "Doping only moves the Fermi level in the static crystal's bands, which is crude at 10²¹ per cm³. Phonon drag and polarons are left out, and whether the crystal can be so doped or so heated isn't calculated.", "The remaining notes are on the crystal's structure and ground state.", "r²SCAN+rVV10 puts Cu's and Ag's filled d levels too high, so such a compound's gap is typically 0.6 to 1.1 eV too narrow, and can close."], "caution": "Some of these results are doubtful; see the notes after them.", "structure": {"cell": {"a": 7.378, "b": 7.234, "c": 10.409, "alpha": 93.43, "beta": 89.21, "gamma": 119.06}, "sites": [["Ag", "1a", 0, 0, 0], ["Ag", "1a", 0.0659, 0.6698, 0.2767], ["Ag", "1a", 0.0318, 0.348, 0.6717], ["Ag", "1a", 0.3008, 0.6136, -0.1065], ["Hg", "1a", 0.3139, 0.4265, 0.3386], ["Hg", "1a", 0.8131, 0.8084, 0.5416], ["Hg", "1a", 0.6887, 0.0466, 0.2542], ["Sn", "1a", 0.3714, 1.0151, 0.6146], ["Sn", "1a", 0.6569, 0.3387, -0.0367], ["Se", "1a", -0.0422, 0.3379, 0.4113], ["Se", "1a", 0.0542, 0.0065, 0.729], ["Se", "1a", 0.4078, 0.6944, 0.658], ["Se", "1a", 0.3436, 1.0438, 0.3731], ["Se", "1a", 0.3401, 0.3562, 0.0456], ["Se", "1a", 0.6812, 0.366, 0.7123], ["Se", "1a", 0.6359, -0.0166, 0.0061], ["Se", "1a", 0.6955, 0.6849, 0.3146], ["Se", "1a", 1.0104, 0.649, 0.0267]], "relaxed_in": "r²SCAN+rVV10", "starting_structure": "a calculated one from the Materials Project"}, "values": {"net_doping_per_cm3": [1e+18, 1e+19, 1e+20, 1e+21], "seebeck_coefficient_microvolt_per_K": {"300 K": [-253, -96, -29, null], "600 K": [-341, -168, -57, null], "900 K": [-269, -215, -88, null]}, "seebeck_coefficient_with_scattering_by_density_of_states_microvolt_per_K": {"300 K": [-201, -54, -3, null], "600 K": [-283, -109, -9, null], "900 K": [-254, -150, -20, null]}, "seebeck_coefficient_by_axis_microvolt_per_K": {"best conducting": {"300 K": [-253, -96, -28, null], "600 K": [-343, -168, -57, null], "900 K": [-291, -217, -88, null]}, "second": {"300 K": [-251, -94, -28, null], "600 K": [-334, -164, -57, null], "900 K": [-226, -209, -87, null]}, "third": {"300 K": [-256, -99, -29, null], "600 K": [-347, -172, -58, null], "900 K": [-294, -222, -87, null]}}, "conductivity_over_relaxation_time_1e18_per_ohm_m_s": {"300 K": [0.17, 1.5, 9.8, null], "600 K": [0.16, 1.4, 9.5, null], "900 K": [0.38, 1.3, 9.0, null]}, "conductivity_over_relaxation_time_by_axis_1e18_per_ohm_m_s": {"best conducting": {"300 K": [0.19, 1.7, 11, null], "600 K": [0.18, 1.6, 11, null], "900 K": [0.41, 1.5, 10, null]}, "second": {"300 K": [0.18, 1.6, 9.7, null], "600 K": [0.16, 1.4, 9.4, null], "900 K": [0.4, 1.3, 8.9, null]}, "third": {"300 K": [0.14, 1.3, 8.7, null], "600 K": [0.13, 1.2, 8.4, null], "900 K": [0.31, 1.1, 7.9, null]}}, "undoped_seebeck_coefficient_microvolt_per_K": {"300 K": -631, "600 K": -361, "900 K": -257}, "undoped_seebeck_coefficient_with_scattering_by_density_of_states_microvolt_per_K": {"300 K": -866, "600 K": -424, "900 K": -272}, "undoped_seebeck_coefficient_by_axis_microvolt_per_K": {"best conducting": {"300 K": -401, "600 K": -267, "900 K": -214}, "second": {"300 K": -825, "600 K": -424, "900 K": -274}, "third": {"300 K": -743, "600 K": -410, "900 K": -294}}, "undoped_conductivity_over_relaxation_time_1e18_per_ohm_m_s": {"300 K": 6.8e-05, "600 K": 0.032, "900 K": 0.31}, "undoped_conductivity_over_relaxation_time_by_axis_1e18_per_ohm_m_s": {"best conducting": {"300 K": 8.3e-05, "600 K": 0.036, "900 K": 0.34}, "second": {"300 K": 6.9e-05, "600 K": 0.034, "900 K": 0.34}, "third": {"300 K": 5.1e-05, "600 K": 0.025, "900 K": 0.26}}, "undoped_carriers_of_each_sign_per_cm3": {"300 K": 330000000000000.0, "600 K": 1.9e+17, "900 K": 2.2e+18}, "fermi_level_above_the_conduction_band_bottom_eV": {"300 K": [0.0, 0.1, 0.37, null], "600 K": [-0.08, 0.07, 0.36, null], "900 K": [-0.09, 0.03, 0.33, null]}, "conductivity_mass_in_electron_masses": {"300 K": [0.16, 0.18, 0.29, null], "600 K": [0.19, 0.2, 0.3, null], "900 K": [0.22, 0.23, 0.31, null]}, "seebeck_mass_in_electron_masses": {"300 K": [0.15, 0.16, 0.2, null], "600 K": [0.16, 0.17, 0.21, null], "900 K": [0.17, 0.18, 0.22, null]}, "highest_power_factor_over_relaxation_time_1e10_W_per_m_K2_s": {"300 K": 1.5, "600 K": 4.0, "900 K": 7.3}, "doping_at_that_power_factor_per_cm3": {"300 K": 5e+18, "600 K": 2e+19, "900 K": 4e+19}, "seebeck_coefficient_at_that_power_factor_microvolt_per_K": {"300 K": -138, "600 K": -136, "900 K": -130}, "gap_of_these_bands_eV": 0.51}, "ground_state": {"method": "r²SCAN+rVV10", "program": "dft", "energy_above_hull_meV_per_atom": 28, "magnetic_order": "none"}, "notes_on_the_results": {"notes": ["The undoped crystal's own electrons and holes change the coefficient by 10 μV/K or more up to 10¹⁸ per cm³ at 900 K, and the second set's often at heavier doping and lower temperature too. Those values hang on the gap, and on giving electrons and holes the same relaxation time. r²SCAN usually makes a gap too narrow. HSE06 gives these bands a gap of 0.95 eV.", "The bands have a gap of 0.51 eV, against a gap of 0.54 eV without spin–orbit coupling.", "Within 0.3 eV of their bottom, the conduction bands have minima at Γ (one valley).", "The sums count the calculated bands' states within 1.2 eV of the band edges, with BoltzTraP2's limit on the Fermi function's argument (fd._FD_XMAX) set to 60. For the second set, our script finds the mean squared velocity at each energy in bins of 0.005 meV, on up to eight randomly shifted k-meshes.", "BoltzTraP2 interpolated the bands from 908 k-points that symmetry leaves distinct, and misses further points near the edges by about 1 meV. The crystal's lattice planes lie up to 10.4 Å apart, so each k-point near a band edge was put on a line of 12 across the zone, at right angles to those planes. As a check, the sums were repeated with lines of half as many, and with a Fourier series that is smoother from one line to the next, each time with other random shifts. That changes the given tables of Seebeck coefficients and conductivities by 2% or less, with a coefficient's size taken as at least 86 μV/K and at most 500.", "A null Seebeck coefficient at one doping is where the Fermi level would lie over 0.5 eV beyond the gap, which wasn't calculated.", "The remaining notes are on the crystal's structure and ground state.", "The crystal's relaxation moved far from the starting structure."]}, "run_times": {"this_property": ["r²SCAN single point (18 atoms, 24 k-points): 62 s on 4 vCPUs (Intel Xeon Platinum 8488C).", "r²SCAN single point (18 atoms, 90 k-points): 22 s on 16 vCPUs (AMD EPYC).", "r²SCAN single point with band energies, 2 runs (18 atoms, 60 k-points): 55 s (bands at 15 k-points) and 11 min (bands at 178 k-points) on 4 vCPUs (AMD EPYC).", "r²SCAN single point with band energies (18 atoms, 60 k-points, bands at 7 k-points): 29 s on 16 vCPUs (AMD EPYC).", "r²SCAN+SOC single point with band energies, 4 runs (18 atoms, 48 k-points): from 78 s (bands at 46 k-points) to 5.3 min (bands at 100 k-points) on 16 vCPUs, summing to 12 min.", "r²SCAN+SOC single point with band energies, 5 runs (18 atoms, 48 k-points, bands at 129 k-points): 4.2 to 11 min each on 16 vCPUs (Intel Xeon), summing to 36 min.", "BoltzTraP2, band interpolation and Boltzmann transport, 3 runs (18 atoms, 20 bands): from 43 s (908 irreducible k-points) to 76 s (581 irreducible k-points) on 4 vCPUs (AMD EPYC), summing to 3.1 min.", "BoltzTraP2, band interpolation and search for valleys (18 atoms, 20 bands, 269 irreducible k-points): 15 s on 4 vCPUs (Intel Xeon).", "Together these used 14 vCPU-hours."]}}